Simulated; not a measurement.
{"formula": "Bi2Se3", "space_group": "P2_1/m", "property": "spin–orbit splittings at the band edges", "method": {"name": "r²SCAN with spin–orbit coupling", "program": "dft", "known_error": "In our tests on 11 semiconductors with no atom heavier than tellurium, r²SCAN's split-off energies were typically 5% under the measured ones (in Carrier and Wei, arXiv:cond-mat/0403409), while its gaps are usually too narrow, and its spin splittings have had only one test against measurement (Sakano et al., arXiv:1205.3005)."}, "notes": ["The bands, and so the gap, were made self-consistent with spin–orbit coupling, with no atom moved.", "The crystal has an inversion, which with time reversal keeps every level twofold, so no band's spins are split.", "Coordinates of k are in the reciprocal axes of the conventional cell.", "The remaining notes are on the crystal's structure and ground state.", "Without spin–orbit coupling, the gap in r²SCAN+rVV10 of a compound of Pb, Bi or Po can be far wider than the real one, as it is in PbTe and Bi₂Te₃.", "With spin–orbit coupling a gap in r²SCAN+rVV10 is usually too narrow, so it needn't be nearer the real one than the gap without."], "caution": "Some of these results are doubtful; see the notes after them.", "values": {"r²SCAN_gap_without_the_coupling_eV": 1.14, "r²SCAN_gap_with_the_coupling_eV": 0.54, "valence_top_at": "near k = (0, 0, 0.17)", "conduction_bottom_at": "near k = (0.24, 0, 0.4)", "valence_spin_splitting_meV": 0, "valence_spin_splitting_coefficient_α_eV_Å": 0, "conduction_spin_splitting_meV": 0, "conduction_spin_splitting_coefficient_α_eV_Å": 0}, "measured": ["Measured on Bi2Se3 (tetradymite, R-3m): band gap 0.27 eV (298 K).", "Measured on Bi2Se3 (layered, ambient-pressure phase, R-3m): band gap 0.16 eV (optical).", "Measured on Bi2Se3 (phase not stated): band gap 0.3 eV (approximate value)."], "structure": {"cell": {"a": 7.2, "b": 4.139, "c": 10.261, "beta": 88.39}, "sites": [["Bi", "2e", 0.0953, 0.25, 0.1455], ["Bi", "2e", 0.747, 0.25, 0.5175], ["Se", "2e", 0.0756, 0.25, 0.6666], ["Se", "2e", 0.4246, 0.25, 0.329], ["Se", "2e", 0.752, 0.25, 0.0148]], "relaxed_in": "r²SCAN+rVV10", "starting_structure": "a calculated one from the Alexandria database"}, "ground_state": {"method": "r²SCAN+rVV10", "program": "dft", "energy_above_hull_meV_per_atom": 13, "magnetic_order": "none"}, "notes_on_the_results": {"notes": ["In so narrow a gap the coupling may have inverted the bands, which this calculation doesn't check.", "Without the coupling, neither edge is a threefold level that lies clear of the other bands, so no split-off energy is given.", "The remaining notes are on the crystal's structure and ground state.", "The crystal lies 13 meV per atom above another structure of this formula, a measured one (COD 9011965) in space group R-3m."]}, "run_times": {"this_property": ["r²SCAN single point, 2 runs (10 atoms): 9 s (36 k-points) and 19 s (126 k-points) on 4 vCPUs (AMD EPYC).", "r²SCAN single point with band energies (10 atoms, 36 k-points, bands at 86 k-points): 10 s on 16 vCPUs (AMD EPYC).", "r²SCAN single point with band energies, 3 runs (10 atoms, 36 k-points): from 14 s (bands at 15 k-points) to 16 s (bands at 50 k-points) on 4 vCPUs (AMD EPYC), summing to 46 s.", "r²SCAN+SOC single point with band energies (10 atoms, 36 k-points, with a search for the band edges over many further k-points): 19 s on 16 vCPUs (AMD EPYC).", "Together these used 13 vCPU-minutes."]}}